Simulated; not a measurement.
{"material": "amorphous HfO₂", "defect": "Os in place of Hf", "method": "These results are calculated by density functional theory, in the hybrid HSE06 unless a key names another functional. The film is modelled by 6 periodic cells, with no surface, which were chosen from 12 for a low energy and a wide gap. First the learned potential PET-MAD-S 1.6 quenched them from the melt at about 70 K/ps, with springs to keep hot anions from pairing. r²SCAN then aged each by keeping whichever of over 100 local disturbances lowered it, and r²SCAN+rVV10 relaxed it to zero stress. Plain r²SCAN then relaxed its atoms once more. Each site is a random Hf atom of a cell. The film only relaxes about the defect, and isn't melted or annealed with it, so an impurity that was there during growth may be bonded otherwise. Our plane-wave PAW DFT code relaxed each charge at fixed volume and spin, first in r²SCAN (500 eV) from distorted starts and from the neighbouring charges' structures, and then in HSE06 (450 eV) from the best of those, at Γ. Spin–orbit coupling and zero-point motion are left out. Charged cells have Kumagai and Oba's correction, and vertical levels that of Gake et al., both in our own code, with the film's dielectric constants from perturbation theory in r²SCAN, at Γ in one to three of its cells.", "known_error": "In our tests, mostly on vacancies, H and main-group guests in oxides and nitrides, a site's thermodynamic level in HSE06 moved by 0.05 eV in VASP at the same structures (root mean square), by 0.2 in a cell four times as large, and by 0.2 with 60% more starts, which moved a mean of six sites by 0.1. Most hardly moved, and a few by 1 eV or more. Those starts moved HSE06's vertical levels by 0.4 eV, and formation energies in both HSE06 and r²SCAN by 0.2, apart from two sites in Si₃N₄. Where we compared them, HSE06's gaps of such cells lay from about 1.5 eV under measured ones (SiO₂ and AlN) to about 1 over (Nb₂O₅), so whether a level near an edge is in a real film's gap isn't settled.", "check_against_measurements": "In HSE06, eleven vertical levels in amorphous oxides were 0.9 eV from measured absorption, photoemission and detrapping energies (root mean square), which misses our bar of 0.6, though an absorption also has the attraction that these leave out. The error in a change was 1.2 eV, against 2.1 for predicting none. HSE06's thermodynamic levels in two silicate glasses failed against redox potentials in melts: under 80% of pairs were in order, and changes were worse than predicting none. A melt compensates each charge and these cells don't, and the errors follow the defect's charge, by about 1 eV for each unit.", "definitions": "A level is the Fermi level at which two relaxed charges are equal in energy, whatever barrier lies between them. A vertical level keeps the atoms of its first charge, and has no attraction between electron and hole. Each method's edges are its own highest filled and lowest empty levels of the same cell with nothing added. They can be tail states, and they and the film's own traps can lie on the miscoordinated atoms that a fast quench leaves. U is the level at which a charge gains an electron less that at which it loses one. It is given only at sites where every carrier is on or beside the defect, and the spin on the Os changes in both steps with no bond between anions made or broken, so its mean needn't be the difference of the mean levels. A carrier counts as spread if under about half of it lies in a sphere of 15 atoms' volume. So small a cell can't hold a shallow, hydrogen-like state. A state with no unpaired electron is spin-restricted. Each method has its own state of each charge, which is the lowest that it found, except that one with a spread carrier has to be 0.7 eV lower to count, and one with a carrier trapped elsewhere 0.5 eV. Charges that weren't tried can be lower, as the film itself can trap further carriers. A bond is any contact within 0.45 Å of the covalent radii's sum that no third atom bridges at over 80°. Formation energies have the Fermi level at the method's own valence edge, and exchange atoms with hcp Os and hcp Hf. They leave out what the glass itself gained, where undoing the defect shows a gain. If the Os held all the change, its formal valence would be the charge plus 4. An atom's spin or share is that in its Voronoi cell.", "charges_tried": ["+2", "+1", "0", "−1", "−2"], "site": "4 of 6", "place_angstrom": [8.8, 4.62, 2.67], "bonds_of_the_Hf_that_was_there_in_r2scan": "O at 2.08, O at 2.08, O at 2.09, O at 2.11, O at 2.20, O at 2.24, O at 2.29 Å", "the_host_cells_atoms_by_number_of_bonds_in_r2scan": {"Hf": {"5": 1, "6": 12, "7": 23}, "O": {"2": 1, "3": 48, "4": 23}}, "structure_before_relaxing_made_from_the_r2scan_host": {"lattice_angstrom": [[10.731, 0.354, -0.204], [0.352, 11.184, -0.263], [-0.196, -0.263, 11.079]], "positions_angstrom": {"Hf1": [8.15, 4.39, 10.36], "Hf2": [6.52, 8.17, 0.96], "Hf3": [5.05, 9.75, 4.28], "Hf4": [5.68, 4.62, 1.51], "Hf5": [9.13, 2.59, 6.93], "Hf6": [9.93, 0.0, 9.22], "Hf7": [9.82, 0.9, 3.98], "Hf8": [9.76, 9.43, 1.29], "Hf9": [4.0, 7.22, 2.78], "Hf10": [4.37, 0.43, 7.4], "Hf11": [1.1, 4.89, 3.71], "Hf12": [6.21, 9.71, 9.57], "Hf13": [2.88, 9.16, 7.96], "Hf14": [6.88, 1.65, 9.15], "Hf15": [0.75, 5.02, 8.54], "Hf16": [2.84, 2.95, 1.49], "Hf17": [4.22, 3.53, 9.6], "Hf18": [8.93, 1.56, 1.19], "Hf19": [5.09, 0.73, 1.25], "Hf20": [7.72, 10.66, 6.11], "Hf21": [0.79, 6.07, 0.69], "Hf22": [3.02, 6.62, 5.92], "Hf23": [1.5, 8.84, 3.81], "Hf24": [3.48, 6.77, 10.52], "Hf25": [1.32, 0.41, 6.57], "Hf26": [8.81, 7.66, 9.38], "Hf27": [3.44, 3.35, 5.3], "Hf28": [8.58, 8.11, 4.08], "Hf29": [6.67, 1.88, 3.67], "Hf30": [6.2, 4.93, 4.94], "Hf31": [9.03, 5.56, 6.01], "Hf32": [1.25, 0.03, 1.23], "Hf33": [10.7, 8.42, 6.75], "Hf34": [1.67, 1.64, 9.66], "Hf35": [5.88, 6.75, 8.15], "O36": [5.63, 9.95, 0.49], "O37": [5.1, 6.67, 1.01], "O38": [7.47, 6.11, 9.5], "O39": [10.81, 1.42, 2.28], "O40": [2.19, 3.48, 8.79], "O41": [7.95, 0.95, 5.09], "O42": [9.07, 11.05, 2.36], "O43": [10.54, 1.93, 5.62], "O44": [8.76, 2.49, 3.21], "O45": [7.03, 6.04, 6.59], "O46": [2.13, 6.72, 3.82], "O47": [0.91, 9.97, 7.49], "O48": [4.83, 2.74, 2.04], "O49": [7.5, 5.55, 1.09], "O50": [7.88, 6.13, 4.14], "O51": [3.53, 10.28, 5.97], "O52": [2.49, 0.38, 8.3], "O53": [5.38, 7.78, 9.98], "O54": [5.5, 0.1, 5.78], "O55": [1.67, 4.58, 1.75], "O56": [1.22, 2.21, 0.44], "O57": [6.34, -0.13, 8.14], "O58": [2.55, 7.16, 1.2], "O59": [5.06, 2.26, 8.2], "O60": [8.18, 8.28, 2.1], "O61": [4.12, 7.58, 7.42], "O62": [6.98, 1.55, 1.65], "O63": [10.22, 4.3, 7.11], "O64": [2.44, 3.2, 3.6], "O65": [2.91, 1.73, 6.24], "O66": [9.73, 9.28, 8.5], "O67": [1.78, 5.71, 10.11], "O68": [10.23, 11.03, 0.0], "O69": [3.05, 0.75, 1.72], "O70": [9.72, 6.76, 7.74], "O71": [7.91, 3.78, 5.74], "O72": [10.1, 5.19, 10.02], "O73": [3.5, 1.85, 10.62], "O74": [8.49, 0.78, 7.7], "O75": [9.36, 9.54, 5.64], "O76": [4.84, 5.41, 3.28], "O77": [4.58, 10.01, 8.48], "O78": [1.73, 8.3, 5.84], "O79": [1.09, 10.66, 4.57], "O80": [3.34, 9.27, 3.18], "O81": [6.86, 3.97, 3.11], "O82": [3.91, 4.5, 0.41], "O83": [5.89, 0.49, 10.49], "O84": [5.64, 8.46, 2.71], "O85": [1.08, 9.51, 1.84], "O86": [5.39, 2.95, 4.89], "O87": [10.1, 4.61, 4.29], "O88": [6.19, 3.38, 10.49], "O89": [7.15, 8.39, 8.21], "O90": [10.33, 7.99, -0.09], "O91": [2.65, 8.36, 9.71], "O92": [4.42, 7.64, 4.81], "O93": [6.98, 9.12, 4.89], "O94": [10.78, 1.75, 8.21], "O95": [1.06, -0.29, 10.27], "O96": [4.49, 5.06, 6.08], "O97": [8.91, 12.51, 9.95], "O98": [8.02, 9.16, -0.31], "O99": [4.52, 5.47, 9.13], "O100": [-0.42, 8.39, 3.39], "O101": [1.52, 6.6, 7.56], "O102": [5.43, 0.21, 3.24], "O103": [2.0, 4.79, 5.6], "O104": [8.94, 3.34, 11.97], "O105": [10.29, 6.02, 2.15], "O106": [8.04, 3.32, 8.59], "O107": [10.03, 7.14, 5.25], "Os108": [8.8, 4.62, 2.67]}}, "gap_in_hse06_ev": 5.55, "gap_in_r2scan_ev": 4.42, "levels": [{"charges": "+2/+1", "above_valence_edge_in_hse06_ev": 1.75, "below_conduction_edge_in_hse06_ev": 3.8, "above_valence_edge_in_r2scan_ev": 1.28}, {"charges": "+1/0", "above_valence_edge_in_hse06_ev": 2.58, "below_conduction_edge_in_hse06_ev": 2.97, "above_valence_edge_in_r2scan_ev": 2.0}, {"charges": "0/−1", "above_valence_edge_in_hse06_ev": 3.36, "below_conduction_edge_in_hse06_ev": 2.19, "above_valence_edge_in_r2scan_ev": 2.69}, {"charges": "−1/−2", "above_valence_edge_in_hse06_ev": 4.14, "below_conduction_edge_in_hse06_ev": 1.41, "above_valence_edge_in_r2scan_ev": 3.34}], "vertical_levels": [{"from_charge": "+2", "to_charge": "+1", "above_valence_edge_in_hse06_ev": 3.22, "below_conduction_edge_in_hse06_ev": 2.34}, {"from_charge": "+1", "to_charge": "+2", "above_valence_edge_in_hse06_ev": 0.08, "below_conduction_edge_in_hse06_ev": 5.48}, {"from_charge": "+1", "to_charge": "0", "above_valence_edge_in_hse06_ev": 3.48, "below_conduction_edge_in_hse06_ev": 2.07}, {"from_charge": "0", "to_charge": "+1", "above_valence_edge_in_hse06_ev": 1.68, "below_conduction_edge_in_hse06_ev": 3.87}, {"from_charge": "0", "to_charge": "−1", "above_valence_edge_in_hse06_ev": 4.35, "below_conduction_edge_in_hse06_ev": 1.2}, {"from_charge": "−1", "to_charge": "0", "above_valence_edge_in_hse06_ev": 2.33, "below_conduction_edge_in_hse06_ev": 3.22}, {"from_charge": "−1", "to_charge": "−2", "above_valence_edge_in_hse06_ev": 5.05, "below_conduction_edge_in_hse06_ev": 0.5}, {"from_charge": "−2", "to_charge": "−1", "above_valence_edge_in_hse06_ev": 3.24, "below_conduction_edge_in_hse06_ev": 2.31}], "u_by_charge_in_hse06_ev": {"+1": 0.83, "0": 0.78, "−1": 0.77}, "states_in_hse06": [{"charge": "+2", "unpaired_electrons": 2, "carriers": "on or beside the defect", "lowest_of_the_charges_tried_at_fermi_levels": "below 1.75 eV", "formation_energy_in_r2scan_ev": 6.07, "correction_included_in_hse06_ev": 0.04, "bonds_of_the_added_Os": "O at 1.75, O at 1.76, O at 1.96, O at 2.00, O at 2.02, O at 2.10 Å", "atoms_with_most_spin": [{"atom": "Os108", "spin": 1.24}, {"atom": "O44", "spin": 0.2, "from_the_added_atom_angstrom": 1.8, "bonds": "Os at 1.76, Hf at 2.09 Å"}, {"atom": "O104", "spin": 0.19, "from_the_added_atom_angstrom": 1.7, "bonds": "Os at 1.75, Hf at 2.30 Å"}], "unpaired_electrons_tried_in_either_method": [0, 2], "starts": {"HSE06": 1, "r²SCAN": 11}, "largest_force_ev_per_angstrom": 0.023, "relaxed_positions_of_atoms_that_moved_over_0.15_angstrom": {"Hf1": [8.33, 4.31, 10.2], "Hf4": [5.7, 4.34, 1.63], "Hf5": [9.3, 2.61, 6.92], "Hf6": [10.05, -0.07, 9.04], "Hf7": [9.73, 0.11, 4.06], "Hf8": [9.72, 9.39, 1.08], "Hf9": [4.31, 7.14, 2.86], "Hf11": [1.18, 5.09, 3.7], "Hf13": [2.85, 9.23, 8.41], "Hf18": [8.73, 1.43, 1.23], "Hf20": [7.78, 10.82, 6.11], "Hf22": [3.07, 6.79, 5.99], "Hf23": [1.55, 8.5, 3.4], "Hf24": [3.62, 6.7, 10.64], "Hf25": [1.49, 0.17, 6.25], "Hf26": [8.8, 7.64, 9.23], "Hf27": [3.3, 3.49, 5.46], "Hf28": [8.28, 8.17, 3.82], "Hf29": [6.23, 1.69, 3.91], "Hf33": [10.69, 8.49, 6.57], "O37": [5.37, 6.59, 1.05], "O39": [10.52, 1.06, 2.33], "O41": [7.93, 0.99, 4.87], "O42": [8.74, 10.9, 2.07], "O43": [10.48, 1.5, 5.62], "O44": [9.23, 3.1, 2.38], "O46": [2.66, 6.53, 3.91], "O47": [1.06, 9.91, 7.43], "O48": [4.69, 2.65, 2.24], "O49": [7.59, 4.84, 1.07], "O50": [7.79, 6.07, 3.89], "O51": [3.7, 10.23, 5.91], "O52": [2.43, 0.48, 8.14], "O54": [5.56, 0.36, 5.67], "O55": [1.43, 4.49, 1.73], "O58": [2.8, 7.04, 1.34], "O60": [8.37, 7.97, 1.81], "O61": [4.11, 7.75, 7.56], "O62": [6.84, 1.67, 1.89], "O64": [2.48, 3.41, 3.66], "O65": [2.9, 1.69, 6.08], "O66": [9.69, 9.28, 8.31], "O68": [10.05, 11.17, -0.3], "O72": [10.21, 5.08, 9.9], "O74": [8.45, 0.87, 7.87], "O75": [9.59, 10.1, 5.62], "O76": [5.07, 5.31, 3.33], "O77": [4.5, 10.25, 8.72], "O78": [1.49, 8.09, 5.43], "O79": [1.31, 10.43, 4.28], "O80": [3.47, 9.09, 3.13], "O81": [7.01, 3.75, 3.36], "O83": [6.26, 0.45, 10.61], "O84": [6.05, 8.41, 2.83], "O85": [1.01, 9.38, 1.55], "O86": [5.25, 3.02, 5.08], "O87": [10.05, 4.95, 4.17], "O88": [6.06, 3.34, 10.43], "O90": [10.33, 7.93, -0.3], "O91": [2.76, 8.37, 10.09], "O92": [4.66, 7.7, 4.91], "O93": [7.06, 9.27, 5.0], "O94": [10.65, 1.84, 8.43], "O95": [1.16, -0.41, 10.19], "O97": [8.79, 13.42, 10.34], "O100": [-0.7, 8.89, 3.46], "O101": [1.57, 6.93, 7.65], "O102": [5.21, 0.09, 3.19], "O103": [1.88, 4.96, 5.76], "O104": [9.57, 5.33, 12.64], "O105": [11.29, 7.17, 2.47], "O106": [7.98, 3.4, 8.44], "O107": [9.52, 7.44, 5.25], "Os108": [8.71, 4.76, 2.67]}}, {"charge": "+1", "unpaired_electrons": 3, "carriers": "on or beside the defect", "lowest_of_the_charges_tried_at_fermi_levels": "above 1.75 eV and below 2.58 eV", "formation_energy_in_r2scan_ev": 7.36, "correction_included_in_hse06_ev": -0.02, "bonds_of_the_added_Os": "O at 1.89, O at 1.96, O at 1.97, O at 1.98, O at 2.00, O at 2.05 Å", "atoms_with_most_spin": [{"atom": "Os108", "spin": 2.09}, {"atom": "O104", "spin": 0.2, "from_the_added_atom_angstrom": 1.9, "bonds": "Os at 1.89, Hf at 2.19, Hf at 2.23 Å"}, {"atom": "O105", "spin": 0.17, "from_the_added_atom_angstrom": 2.0, "bonds": "Os at 1.96, Hf at 2.23, Hf at 2.24 Å"}, {"atom": "O87", "spin": 0.15, "from_the_added_atom_angstrom": 2.0, "bonds": "Os at 1.97, Hf at 2.04, Hf at 2.27 Å"}], "other_minima": [{"uncorrected_energy_over_this_in_hse06_ev": 0.41, "unpaired_electrons": 1}], "unpaired_electrons_tried_in_either_method": [1, 3], "starts": {"HSE06": 2, "r²SCAN": 14}, "largest_force_ev_per_angstrom": 0.005, "relaxed_positions_of_atoms_that_moved_over_0.15_angstrom": {"Hf1": [8.25, 4.25, 10.38], "Hf6": [10.06, -0.1, 9.15], "Hf7": [9.78, 0.53, 4.03], "Hf8": [9.69, 9.55, 1.18], "Hf18": [8.96, 1.73, 1.38], "Hf19": [5.17, 0.75, 1.41], "Hf20": [7.68, 10.58, 6.29], "Hf25": [1.45, 0.34, 6.46], "Hf28": [8.6, 8.26, 4.12], "Hf29": [6.84, 1.89, 3.8], "O39": [10.79, 1.24, 2.36], "O41": [7.96, 0.84, 5.29], "O42": [8.88, 11.1, 2.17], "O43": [10.48, 1.65, 5.68], "O44": [8.82, 2.21, 3.43], "O49": [7.57, 5.69, 1.12], "O55": [1.48, 4.55, 1.7], "O62": [6.96, 1.79, 1.77], "O68": [10.09, 11.22, -0.16], "O74": [8.46, 0.74, 7.96], "O77": [4.52, 10.12, 8.64], "O79": [1.31, 10.64, 4.45], "O81": [7.08, 4.08, 3.1], "O83": [6.03, 0.5, 10.65], "O85": [1.02, 9.43, 1.69], "O87": [9.93, 4.67, 4.13], "O88": [6.12, 3.52, 10.57], "O94": [10.67, 1.79, 8.34], "O97": [8.79, 13.29, 10.27], "O100": [-0.54, 8.97, 3.53], "O104": [9.06, 3.63, 12.37], "O105": [10.25, 6.29, 2.24], "Os108": [8.73, 5.12, 2.63]}}, {"charge": "0", "unpaired_electrons": 2, "carriers": "on or beside the defect", "lowest_of_the_charges_tried_at_fermi_levels": "above 2.58 eV and below 3.36 eV", "formation_energy_in_r2scan_ev": 9.36, "bonds_of_the_added_Os": "O at 1.94, O at 2.03, O at 2.04, O at 2.04, O at 2.06, O at 2.09 Å", "atoms_with_most_spin": [{"atom": "Os108", "spin": 1.52}, {"atom": "O104", "spin": 0.12, "from_the_added_atom_angstrom": 1.9, "bonds": "Os at 1.94, Hf at 2.14, Hf at 2.16 Å"}, {"atom": "O105", "spin": 0.1, "from_the_added_atom_angstrom": 2.0, "bonds": "Os at 2.03, Hf at 2.18, Hf at 2.18 Å"}], "other_minima": [{"uncorrected_energy_over_this_in_hse06_ev": 0.44, "unpaired_electrons": 0}], "unpaired_electrons_tried_in_either_method": [0, 2, 4], "starts": {"HSE06": 2, "r²SCAN": 15}, "largest_force_ev_per_angstrom": 0.006, "relaxed_positions_of_atoms_that_moved_over_0.15_angstrom": {"Hf1": [8.24, 4.25, 10.41], "Hf6": [10.04, -0.08, 9.16], "Hf7": [9.77, 0.54, 4.03], "Hf8": [9.68, 9.55, 1.19], "Hf18": [8.98, 1.75, 1.36], "Hf19": [5.18, 0.75, 1.41], "Hf20": [7.68, 10.6, 6.27], "Hf25": [1.44, 0.34, 6.45], "Hf29": [6.84, 1.93, 3.78], "O39": [10.8, 1.24, 2.36], "O41": [7.94, 0.84, 5.27], "O42": [8.89, 11.11, 2.17], "O43": [10.47, 1.65, 5.69], "O44": [8.83, 2.23, 3.42], "O52": [2.46, 0.52, 8.24], "O55": [1.48, 4.53, 1.68], "O62": [6.97, 1.78, 1.75], "O68": [10.1, 11.21, -0.16], "O74": [8.45, 0.74, 7.94], "O77": [4.51, 10.12, 8.64], "O79": [1.3, 10.64, 4.45], "O81": [7.06, 4.08, 3.1], "O83": [6.01, 0.49, 10.64], "O85": [1.02, 9.43, 1.69], "O87": [9.97, 4.72, 4.22], "O94": [10.66, 1.8, 8.36], "O97": [8.79, 13.25, 10.24], "O100": [-0.55, 8.97, 3.53], "O104": [9.03, 3.61, 12.31], "O105": [10.32, 6.35, 2.26], "O106": [7.94, 3.36, 8.48], "Os108": [8.75, 5.13, 2.63]}}, {"charge": "−1", "unpaired_electrons": 1, "carriers": "on or beside the defect", "lowest_of_the_charges_tried_at_fermi_levels": "above 3.36 eV and below 4.14 eV", "formation_energy_in_r2scan_ev": 12.04, "correction_included_in_hse06_ev": 0.18, "bonds_of_the_added_Os": "O at 2.07, O at 2.08, O at 2.09, O at 2.12, O at 2.14, O at 2.19 Å", "atoms_with_most_spin": [{"atom": "Os108", "spin": 0.84}], "other_minima": [{"uncorrected_energy_over_this_in_hse06_ev": 0.46, "unpaired_electrons": 3}], "unpaired_electrons_tried_in_either_method": [1, 3, 5], "starts": {"HSE06": 2, "r²SCAN": 15}, "largest_force_ev_per_angstrom": 0.021, "relaxed_positions_of_atoms_that_moved_over_0.15_angstrom": {"Hf7": [9.74, 0.51, 4.01], "Hf18": [9.0, 1.67, 1.32], "Hf20": [7.67, 10.6, 6.24], "Hf25": [1.42, 0.31, 6.44], "Hf29": [6.82, 1.89, 3.7], "O39": [10.81, 1.19, 2.35], "O41": [7.88, 0.74, 5.12], "O42": [8.9, 11.05, 2.15], "O43": [10.44, 1.63, 5.69], "O44": [8.82, 2.2, 3.36], "O52": [2.44, 0.55, 8.22], "O55": [1.48, 4.48, 1.63], "O56": [1.15, 2.07, 0.5], "O65": [2.97, 1.7, 6.09], "O77": [4.48, 10.1, 8.59], "O79": [1.27, 10.61, 4.44], "O81": [7.03, 4.02, 3.1], "O85": [1.08, 9.34, 1.73], "O87": [9.98, 4.71, 4.22], "O94": [10.61, 1.86, 8.4], "O100": [-0.54, 8.93, 3.54], "O104": [8.93, 3.49, 12.08], "O105": [10.44, 6.43, 2.25], "Os108": [8.74, 5.09, 2.6]}}, {"charge": "−2", "unpaired_electrons": 0, "carriers": "on or beside the defect", "lowest_of_the_charges_tried_at_fermi_levels": "above 4.14 eV", "formation_energy_in_r2scan_ev": 15.39, "correction_included_in_hse06_ev": 0.51, "bonds_of_the_added_Os": "O at 2.14, O at 2.16, O at 2.16, O at 2.17, O at 2.19, O at 2.31 Å", "other_minima": [{"uncorrected_energy_over_this_in_hse06_ev": 0.39, "unpaired_electrons": 0}, {"uncorrected_energy_over_this_in_hse06_ev": 1.03, "unpaired_electrons": 2, "carriers": "some trapped elsewhere in the film"}], "unpaired_electrons_tried_in_either_method": [0, 2, 4], "starts": {"HSE06": 3, "r²SCAN": 14}, "largest_force_ev_per_angstrom": 0.035, "relaxed_positions_of_atoms_that_moved_over_0.15_angstrom": {"Hf7": [9.73, 0.47, 4.01], "Hf11": [0.96, 4.88, 3.62], "Hf18": [9.01, 1.69, 1.33], "Hf19": [5.14, 0.7, 1.4], "Hf20": [7.67, 10.59, 6.24], "Hf23": [1.5, 8.7, 3.68], "Hf25": [1.45, 0.28, 6.4], "Hf29": [6.84, 1.91, 3.69], "O39": [10.82, 1.18, 2.35], "O41": [7.87, 0.71, 5.1], "O42": [8.9, 11.05, 2.12], "O43": [10.43, 1.58, 5.72], "O44": [8.83, 2.17, 3.37], "O49": [7.45, 5.76, 0.94], "O52": [2.43, 0.64, 8.18], "O54": [5.45, -0.02, 5.88], "O55": [1.41, 4.47, 1.62], "O56": [1.15, 2.07, 0.5], "O65": [2.99, 1.68, 6.02], "O73": [3.38, 1.95, 10.59], "O77": [4.44, 10.13, 8.61], "O79": [1.29, 10.58, 4.41], "O81": [7.07, 4.03, 3.08], "O85": [1.09, 9.33, 1.71], "O94": [10.57, 1.89, 8.45], "O100": [-0.55, 8.98, 3.55], "O105": [10.57, 6.64, 2.33], "Os108": [8.79, 5.18, 2.56]}}]}